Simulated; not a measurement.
{"formula": "Rb3NaZn2H8", "space_group": "P-3m1", "property": "electric field gradients and quadrupole couplings", "method": {"name": "r²SCAN", "program": "dft", "known_error": "In our tests on 74 crystals, 83 quadrupole couplings of various elements lay typically 10% from the measured ones, and within 25% four times in five, though small ones can be far off."}, "notes": ["The gradients are for atoms at rest. Vzz is the tensor's principal value of largest size. A coupling is the size of eQVzz/h, for the isotope's tabulated quadrupole moment Q (Stone, IAEA, INDC(NDS)-0833, 2021). A site's number counts its element's sites in the structure's order.", "Our tests had no ²H.", "The remaining notes are on the crystal's structure and ground state.", "The gap in r²SCAN is typically 20 to 30% too narrow, by our tests."], "values": {"sites": {"Rb1": {"Vzz_1e21_V_per_m2": -0.56, "asymmetry": 0.0, "isotope": "87Rb", "quadrupole_coupling_size_MHz": 1.79, "highest_NQR_line_MHz": 0.897}, "Rb2": {"Vzz_1e21_V_per_m2": 1.21, "asymmetry": 0.0, "isotope": "87Rb", "quadrupole_coupling_size_MHz": 3.91, "highest_NQR_line_MHz": 1.95}, "Na": {"Vzz_1e21_V_per_m2": -0.103, "asymmetry": 0.0, "Vzz_axis": "along c", "isotope": "23Na", "quadrupole_coupling_size_MHz": 0.259, "highest_NQR_line_MHz": 0.129}, "Zn": {"Vzz_1e21_V_per_m2": -3.58, "asymmetry": 0.0, "isotope": "67Zn", "quadrupole_coupling_size_MHz": 10.6, "highest_NQR_line_MHz": 3.17}, "H1": {"Vzz_1e21_V_per_m2": 0.9, "asymmetry": 0.0, "isotope": "2H", "quadrupole_coupling_size_MHz": 0.062, "highest_NQR_line_MHz": 0.047}, "H2": {"Vzz_1e21_V_per_m2": 0.72, "asymmetry": 0.08, "isotope": "2H", "quadrupole_coupling_size_MHz": 0.05, "highest_NQR_line_MHz": 0.038}}}, "structure": {"cell": {"a": 5.925, "c": 7.83}, "sites": [["Rb", "1a", 0, 0, 0], ["Rb", "2d", "1/3", "2/3", 0.3165], ["Na", "1b", 0, 0, 0.5], ["Zn", "2d", "1/3", "2/3", 0.7556], ["H", "2d", "1/3", "2/3", 0.9609], ["H", "6i", 0.183, 0.817, 0.676]], "relaxed_in": "r²SCAN", "starting_structure": "a calculated one, made by putting other elements into a structure from the Materials Project or the Crystallography Open Database and relaxing it with the learned potential PET-OMat"}, "ground_state": {"method": "r²SCAN", "program": "dft", "energy_above_hull_meV_per_atom": 1, "magnetic_order": "none"}, "run_times": {"this_property": ["r²SCAN single point with electric field gradients (14 atoms, 240 k-points): 18 s on 4 vCPUs (Intel Xeon)."]}}